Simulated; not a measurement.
{"formula": "Sr3CeTh2N6", "space_group": "C2/m", "property": "band gap", "method": {"name": "HSE06, without phonons or spin–orbit coupling, but for the values that name the coupling", "program": "dft", "known_error": "In our three tests on gaps that end in an empty f level, HSE06 without spin–orbit coupling lay 0 to 1.1 eV above the measured optical gap."}, "notes": ["The change that spin–orbit coupling makes to the gap is from HSE06 made self-consistent with it.", "Coordinates of k are in the reciprocal axes of the conventional cell."], "values": {"band_gap_eV": 1.96, "gap_type": "direct", "valence_top_at": "zone-boundary point k = (0.5, 0.5, −0.5)", "conduction_bottom_at": "zone-boundary point k = (0.5, 0.5, −0.5)", "least_direct_gap_eV": 1.96, "band_gap_with_spin_orbit_eV": 1.69, "least_direct_gap_with_spin_orbit_eV": 1.69}, "structure": {"cell": {"a": 6.403, "b": 11.091, "c": 6.419, "beta": 109.4}, "sites": [["Sr", "2a", 0, 0, 0], ["Sr", "4g", 0, 0.3355, 0], ["Ce", "2d", 0, 0.5, 0.5], ["Th", "4h", 0, 0.1668, 0.5], ["N", "4i", 0.2404, 0, 0.7093], ["N", "8j", 0.2343, 0.3354, 0.7095]], "relaxed_in": "r²SCAN", "starting_structure": "a calculated one from the Alexandria database"}, "ground_state": {"method": "r²SCAN", "program": "dft", "energy_above_hull_meV_per_atom": 3, "band_gap_eV": 1.31, "band_gap_with_spin_orbit_eV": 1.08, "magnetic_order": "none"}, "notes_on_the_results": {"notes": ["The conduction bands are as low at the zone-boundary point k = (0, 1, 0), to within 0.01 eV."]}, "run_times": {"this_property": ["HSE06 single point with band energies, 2 runs (12 atoms): 45 s (3×3×3 k-mesh, bands at 3 k-points) and 2.4 min (80 k-points, bands at 5 k-points) on 16 vCPUs (AMD EPYC).", "HSE06+SOC single point with band energies (12 atoms, 3×3×3 k-mesh, bands at 3 k-points): 4.8 min on 16 vCPUs (AMD EPYC).", "Together these used 2.1 vCPU-hours."]}}